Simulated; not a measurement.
{"formula": "CsBr", "space_group": "Pm-3m", "property": "the elastic constants, and the bulk, shear and Young's moduli, in a hybrid", "method": {"name": "small strains in a hybrid, starting from the crystal as relaxed in HSEsol", "program": "dft", "run_in": "HSEsol", "as_run": ["The DFT code strained the relaxed crystal in HSEsol. Its stresses are corrected for a coarse k-mesh by runs of r²SCAN."], "in_general": "The crystal is strained slightly along each independent direction, in the hybrid that relaxed it and its own magnetic order. Each cell's atoms are relaxed on a coarse k-mesh, and r²SCAN's change of stress on a fine one corrects for that, except in a magnetic or correlated insulator, or where a strain nearly closes r²SCAN's gap. The moduli are Hill's means at 0 K. The DFT code relaxes the crystal and each strained cell's atoms, and gives the stresses. Our own scripts combine them and fit the constants."}, "notes": ["The DFT code strained the relaxed crystal in HSEsol. Its stresses are corrected for a coarse k-mesh by runs of r²SCAN."], "structure": {"cell": {"a": 4.249}, "sites": [["Cs", "1a", 0, 0, 0], ["Br", "1b", 0.5, 0.5, 0.5]], "relaxed_in": "HSEsol", "starting_structure": "a measured one from the Crystallography Open Database"}, "values": {"bulk_modulus_in_GPa": 16, "shear_modulus_in_GPa": 10, "Young's_modulus_in_GPa": 24}, "notes_on_the_results": {"notes": ["Elastic constants in GPa (atoms relaxed under strains of about 1%): C₁₁ = 31.9, C₁₂ = 8.2, C₄₄ = 8.5.", "A polycrystal, by Hill's mean: bulk modulus 16.1 GPa, shear modulus 9.7 GPa, Young's modulus 24.2 GPa, Poisson's ratio 0.25.", "Held at the hybrid's lattice and not its own, and with its atoms relaxed, r²SCAN gives a bulk modulus of 20.1 GPa and a shear modulus of 11.4 GPa."]}, "run_times": {"this_calculation": ["r²SCAN relaxation in a fixed cell for the elastic constants, 3 runs (2 atoms, 256 k-points, 1 step): 2 to 3 s each on 4 vCPUs (AMD EPYC), summing to 8 s.", "HSEsol relaxation in a fixed cell for the elastic constants, 2 runs (2 atoms, 54 k-points, 1 step): 5 to 7 s each on 16 vCPUs (AMD EPYC).", "r²SCAN single point for the elastic constants, 4 runs (2 atoms): from 1 s (54 k-points) to 2 s (256 k-points) on 4 vCPUs (AMD EPYC), summing to 5 s.", "Together these used 4.1 vCPU-minutes."]}}